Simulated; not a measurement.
{"formula": "C12H13NO3S", "space_group": "P2_1", "property": "orbital make-up of the electronic states", "method": {"name": "r²SCAN+rVV10, with Löwdin's projections of the states", "program": "our DFT code", "known_error": "In our tests on 61 crystals, our DFT code and VASP agreed within 0.05 eV on a centre and 1 point on a share nine times in ten, but another choice of orbitals often changes a share by 10 to 60% of itself, and typically moves a centre by 0.1 eV, or by 0.3 for an early metal's d and 0.7 for a metal's p."}, "notes": ["Our DFT code projects the states on free atoms' orbitals, made orthogonal by Löwdin's method, and our own script averages over energy, so counts and shares are approximate.", "A shell's centre is the mean energy of the middle 80% of its filled states, over all its element's atoms, and its marks are the means around their 10% and 90% points. Its count includes its share of the bonds, so a formally empty shell has one too.", "Energies are from the valence-band top, and states are counted down to −12 eV. A shell may have gaps between its marks, so its centre is a mean and needn't be a level. Weight in a distant band can pull a mark far out, and the centre too.", "The shares of the highest filled and the lowest empty state are means over any states that are degenerate with them. Those within 0.3 eV can differ, since a flatter band nearby can outweigh that state.", "The rest of the states lies in shells that aren't named, such as most elements' outer s, or in no orbital, as between the atoms.", "The remaining notes are on the crystal's structure and ground state.", "In a crystal of molecules, the gap in r²SCAN+rVV10 was typically 35 to 45% narrower than by G₀W₀ in our tests."], "caution": "Some of these results are doubtful; see the notes after them.", "values": {"filled_shells": {"C 2p": {"electrons_per_atom": 2.7, "centre_eV": -4.74, "lower_mark_eV": -9.1, "upper_mark_eV": -1.1}, "H 1s": {"electrons_per_atom": 0.7, "centre_eV": -5.3, "lower_mark_eV": -10.1, "upper_mark_eV": -2.6}, "O 2p": {"electrons_per_atom": 4.6, "centre_eV": -3.86, "lower_mark_eV": -8.1, "upper_mark_eV": -1.0}, "N 2p": {"electrons_per_atom": 3.8, "centre_eV": -5.24, "lower_mark_eV": -10.2, "upper_mark_eV": -0.9}, "S 3p": {"electrons_per_atom": 4.0, "centre_eV": -2.56, "lower_mark_eV": -7.1, "upper_mark_eV": -0.3}}, "shares_within_0.3_eV_of_the_valence_band_top_percent": {"C 2p": 63, "S 3p": 17, "O 2p": 11, "H 1s": 4, "N 2p": 3, "the rest": 2}, "shares_within_0.3_eV_of_the_conduction_band_bottom_percent": {"C 2p": 57, "O 2p": 22, "S 3p": 8, "H 1s": 2, "N 2p": 1, "the rest": 10}, "shares_of_the_highest_filled_state_percent": {"C 2p": 66, "S 3p": 16, "O 2p": 9, "H 1s": 4, "N 2p": 3, "the rest": 2}, "shares_of_the_lowest_empty_state_percent": {"C 2p": 57, "O 2p": 24, "S 3p": 7, "H 1s": 2, "N 2p": 1, "the rest": 9}}, "structure": {"cell": {"a": 9.106, "b": 5.436, "c": 11.905, "beta": 94.86}, "sites": [["C", "2a", 0.0471, 0.0311, 0.1793], ["C", "2a", 0.0775, 0.5, 0.9105], ["C", "2a", 0.1744, 0.3677, 0.4943], ["C", "2a", 0.2071, 0.3288, 0.8883], ["C", "2a", 0.2329, 0.4274, 0.3939], ["C", "2a", 0.2218, 0.1548, 0.5515], ["C", "2a", 0.2427, 0.333, 0.7649], ["C", "2a", 0.2941, 0.6885, 0.9702], ["C", "2a", 0.3374, 0.2777, 0.3483], ["C", "2a", 0.3237, -0.0004, 0.5065], ["C", "2a", 0.38, 0.0607, 0.4053], ["C", "2a", 0.4033, 0.3502, 0.242], ["H", "2a", -0.0092, 0.5972, 0.7416], ["H", "2a", 0.0353, 0.4412, 0.9895], ["H", "2a", 0.1039, 0.8558, 0.1946], ["H", "2a", 0.0945, 0.4879, 0.529], ["H", "2a", 0.1273, 0.1615, 0.151], ["H", "2a", 0.1974, 0.5956, 0.3508], ["H", "2a", 0.1868, 0.1413, 0.9151], ["H", "2a", 0.3468, 0.5094, 0.2028], ["H", "2a", 0.359, 0.8328, 0.5507], ["H", "2a", 0.3994, 0.1994, 0.1811], ["H", "2a", 0.4292, 0.3849, 0.9684], ["H", "2a", 0.461, 0.9412, 0.3714], ["H", "2a", 0.5199, 0.3975, 0.2592], ["O", "2a", 0.151, 0.7344, 0.9336], ["O", "2a", 0.3166, 0.4928, 0.7277], ["O", "2a", 0.3743, 0.8529, 0.0089], ["N", "2a", 0.3227, 0.4473, 0.9589], ["S", "2a", 0.1608, 0.0846, 0.6849]], "relaxed_in": "r²SCAN+rVV10", "starting_structure": "a measured one from the Crystallography Open Database"}, "ground_state": {"method": "r²SCAN+rVV10", "program": "our DFT code", "energy_above_hull_meV_per_atom": 178, "magnetic_order": "none"}, "notes_on_the_results": {"notes": ["What a shell has below the lowest energy that is counted, as in the 2s bands of N, O and F, is left out, so its count can be short. That limit may run through a band here, so the marks and centres of H 1s and N 2p may depend on it.", "The remaining notes are on the crystal's structure and ground state.", "Its volume ends 5% smaller than in the measured structure from which it began. The calculation leaves out thermal and zero-point expansion."]}, "run_times": {"this_property": ["Our DFT code, r²SCAN+rVV10 single point with density of states (60 atoms, 45 k-points, 300-point k-mesh for the density of states): 3.8 min on 16 vCPUs (Intel Xeon)."]}}